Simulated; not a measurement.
{"formula": "ScPtGaGe", "space_group": "Cmc2_1", "property": "optical response and colour of a metal", "method": {"name": "r²SCAN", "program": "dft", "known_error": "In our tests on 21 metals, its reflectance near 633 nm missed the measured one by 4 percentage points in the median, but by 19 to 28 in copper, TiN and AuAl₂, and in an earlier test by 38 in VN."}, "notes": ["The spectrum is that of independent particles, without local fields or spin–orbit coupling. The free electrons' damping isn't calculated, but taken as 0.1 eV. The transitions between bands are smeared by 0.1 eV, and their lifetimes, which would smooth peaks and dips, are left out.", "A reflectance is a flat surface's at normal incidence, and the colour is that of its mirror reflection in daylight. They and ε are means over polarisations. The film is free-standing and has that mean ε, and the sunlight is AM1.5G. The sphere is far smaller than the wavelength, and a value for a range is a mean over photon energy.", "The lowest plasmon is taken as the first energy at which ε₁ rises through zero with an ε₂ under 2, or under 5 if that zero is sharp. The strongest peak of energy loss can lie far higher. Over 8 eV ε₁ often grazes zero, so the plasmon can be many eV wide, and another zero could have counted. Its energy hasn't been tested against measurement."], "structure": {"cell": {"a": 4.222, "b": 9.851, "c": 6.506}, "sites": [["Sc", "4a", 0, 0.0832, 0], ["Pt", "4a", 0, 0.2025, 0.4995], ["Ga", "4a", 0, 0.3746, 0.2037], ["Ge", "4a", 0, 0.3739, 0.7945]], "relaxed_in": "r²SCAN", "starting_structure": "a calculated one from the Open Quantum Materials Database"}, "values": {"unscreened_plasma_energy_of_free_electrons_eV": 3.79, "least_unscreened_plasma_energy_over_polarisations_eV": 3.52, "polarisation_of_plasmon_and_onset": "along b", "lowest_plasmon_eV": 16.13, "interband_onset_eV": null, "reflectance_percent": {"450 nm": 51, "550 nm": 51, "633 nm": 53, "650 nm": 53}, "permittivity_at_633_nm": {"ε1": 3.6, "ε2": 21}, "interband_ε2": {"0.5 eV": 37, "0.75 eV": 22, "1 eV": 23, "1.25 eV": 30, "1.5 eV": 29, "2 eV": 21, "3 eV": 16, "5 eV": 9.6}, "colour_CIELAB": {"L*": 77, "a*": 1, "b*": 0, "C*": 1}, "sunlight_absorbed_by_an_opaque_piece_percent": 45, "daylight_through_a_10_nm_film_percent": 22, "width_of_hyperbolic_range_eV": 0.0, "absorption_of_a_small_sphere_in_water_um2_per_um3": {"400 to 700 nm": 12, "700 to 1350 nm": 4.4}, "mean_interband_ε2_from_800_to_2500_nm": 27}, "ground_state": {"method": "r²SCAN", "program": "dft", "energy_above_hull_meV_per_atom": 67, "magnetic_order": "none"}, "notes_on_the_results": {"notes": ["The free electrons' plasma energy is 3.79 eV (3.7 along a, 4.1 along b and 3.5 along c). The plasmon is given for light polarised along b, where the crystal conducts best. That polarisation's ε₁ first rises through zero at 0.76 eV, but with an ε₂ of 22 that is too damped to count as a plasmon. The lowest zero that is sharp, or has little loss, is the plasmon at 16.13 eV.", "Up to 8 eV, the mean ε₂ of the transitions between bands has a local peak of 31 at 1.4 eV. For light polarised along b, the ε₂ of the transitions between bands is already over 1 at 0.3 eV, the lowest energy that is looked at, so no onset is given. A clear window, in which it stays under 1 just above the plasmon, is looked for only where the plasmon lies under 5 eV.", "At 633 nm, by axis, ε is 9.5 + 17i along a, −2.7 + 24i along b and 3.9 + 23i along c. Depending on the polarisation, it reflects 46% along a, 59% along b and 53% along c, a contrast of 13 points.", "The absorption of a small sphere of it in water has no strong, clear peak between 0.5 and 5 eV, but rises to 55 μm² per μm³ by 5 eV. The sphere's plasmon needs ε₁ near −3.5 and a small ε₂.", "From 1.68 eV to 4.92 eV, ε₁ is negative for one polarisation and positive for another, and that is the widest of several such stretches. But to count as hyperbolic it has to be larger in size than ε₂ in both, and no such range is 0.05 eV wide. Within that stretch it comes nearest at 3.93 eV, where ε is 3.4 + 15i along a, −0.25 + 9.4i along b and −3.1 + 13i along c."]}, "run_times": {"this_property": ["r²SCAN single point with independent-particle optics (8 atoms, 480 k-points, 240-point k-mesh for the optics, 119 bands, k·p interpolation between the k-points): 2.2 min on 4 vCPUs (Intel Xeon)."]}}